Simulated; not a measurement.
{"formula": "Sr(BrO3)2·H2O", "space_group": "C2/c", "property": "lattice thermal conductivity", "of": {"temperature_K": 300}, "method": {"name": "the phonons' Boltzmann equation by relaxation times, with three-phonon and isotope scattering, and wave-like tunnelling between branches, on forces from r²SCAN", "program": "The DFT code and phono3py 4.13, with our own scripts for the force constants", "known_error": "In our tests near 300 K, some in PBEsol, crystals that were too anharmonic for this method or had imaginary modes came out at 0.3 to 4 times the measured value."}, "notes": ["The crystal is taken as perfectly ordered, and any mixing of its elements on one kind of site, as in a solid solution, would usually lower the conductivity, and greatly if their masses differ widely.", "Hydrogen's zero-point motion is large, and its effect on the force constants is left out. An element's sites are numbered in the order in which the structure lists them.", "Wavevectors q are in the reciprocal axes of the conventional cell.", "The remaining notes are on the crystal's structure and ground state.", "The gap in r²SCAN is typically 20 to 30% too narrow, by our tests."], "caution": "Some of these results are doubtful; see the notes after them.", "values": {"conductivity_W_per_m_K": null}, "structure": {"cell": {"a": 12.748, "b": 7.612, "c": 8.877, "beta": 132.76}, "sites": [["Sr", "4e", 0, 0.1512, 0.25], ["H", "8f", 0.0331, 0.2511, 0.8645], ["Br", "8f", 0.1931, 0.4748, 0.6978], ["O", "4e", 0, 0.8224, 0.25], ["O", "8f", 0.0953, 0.3407, 0.1051], ["O", "8f", 0.1415, 0.0456, 0.6217], ["O", "8f", 0.1893, 0.4121, 0.5143]], "relaxed_in": "r²SCAN", "starting_structure": "a calculated one from the Materials Project"}, "ground_state": {"method": "r²SCAN", "program": "dft", "energy_above_hull_meV_per_atom": 89, "magnetic_order": "none"}, "notes_on_the_results": {"notes": ["The conductivity isn't settled, since the fitted force constants give imaginary phonons, among them one of 18i cm⁻¹ at q = (0, 1/2, 0) (in the Brillouin zone of C2/c), with 62% of its kinetic energy on O (39% on O1), 22% on Br and 15% on Sr, so the crystal may be unstable at 0 K in this method, though the error from the fit or the k-points can be as large in a soft mode.", "With the imaginary modes simply left out, phono3py gives 0.67 W/(m K) at 300 K, as a mean over directions, with principal values from 0.50 to 0.88. That is by relaxation times and tunnelling, and without four-phonon scattering. It may be far off, and counts as no value. In our test in DFT, five real crystals with modes of up to 110i cm⁻¹ came out at 0.3 to 1.9 times their measured conductivities.", "Its harmonic spectrum, by frozen waves, leaves it unsettled whether any mode is imaginary. The lowest came out at 17i cm⁻¹ at q = (0, 1/2, 0)."]}, "run_times": {"this_property": ["Drawing of randomly displaced supercells: 3 s on 4 vCPUs (AMD EPYC).", "r²SCAN single point, 62 runs: from 7 s (72 atoms, 4 k-points) to 20 s (120 atoms, 6 k-points) on 16 vCPUs (AMD EPYC), summing to 10 min.", "r²SCAN single point, 12 runs: from 13 s (96 atoms, 1 k-point) to 24 s (120 atoms, 1 k-point) on 4 vCPUs (AMD EPYC), summing to 3.4 min.", "r²SCAN DFPT permittivity and Born charges with their ground state (24 atoms, 3×3×3 k-mesh, further k-points of its own for the field's response): 16 s on 16 vCPUs (AMD EPYC).", "phono3py, harmonic phonons, after a fit of force constants to given forces (24 atoms, 210 q-points): 3.6 min on 16 vCPUs (AMD EPYC).", "phono3py, phonon Boltzmann transport by relaxation times with three-phonon scattering, after a fit of force constants to given forces (24 atoms, 210 q-points): 6.3 min on 16 vCPUs (AMD EPYC).", "Together these used 5.7 vCPU-hours."]}}